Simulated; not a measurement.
{"formula": "CaAu0.75Cu0.25In2", "space_group": "Cmcm", "property": "random alloy", "of": {"alloy": "CaAu1-xCuxIn2", "x": 0.25}, "method": {"name": "r²SCAN on a special quasirandom cell of 64 atoms, at 0 K and without the entropy of mixing", "program": "The DFT code, and icet 4.0 for the arrangement", "known_error": "We have no test on such alloys, and in our tests on eight alloys of two metals, the mixing energy missed the measured or fitted one by 17 meV per atom on average, and by 48 in Cu–Au."}, "notes": ["Neither end member was found to have moments, and the cell was calculated without spin.", "The cell holds only 4 Cu atoms, so it is a rough stand-in for a random alloy.", "The distances are means over each shared site's 9 nearest atoms.", "The formation energy is relative to fcc Ca, fcc Au, fcc Cu and tetragonal In."], "values": {"mixing_energy_meV_per_atom": 2.0, "interaction_parameter_eV_per_shared_site": 0.042, "formation_energy_eV_per_atom": -0.579, "density_g_per_cm3": 7.73, "volume_Å3_per_atom": 23.27, "volume_above_vegards_law_percent": 0.1, "mean_nearest_neighbour_distances_Å": {"Ca–Au": 3.2, "Ca–Cu": 3.2, "Au–In": 2.85, "Cu–In": 2.76}}, "structure": {"cell": {"a": 4.55, "b": 10.837, "c": 7.55}, "sites": [["Ca", "4c", 0, 0.0733, 0.25], [{"Au": 0.75, "Cu": 0.25}, "4c", 0, 0.7882, 0.25], ["In", "8f", 0, 0.3627, 0.0508]], "relaxed_in": "r²SCAN", "starting_structure": "one between the relaxed CaAuIn2 and CaCuIn2, both begun in the structure of CaAuIn2, which is a measured one from the Crystallography Open Database"}, "ground_state": {"method": "r²SCAN", "program": "dft", "energy_above_hull_meV_per_atom": 11}, "notes_on_the_results": {"notes": ["Among measured and predicted phases the hull is of CaAuIn2 (Cmcm), CaIn2 (P6_3/mmc) and Cu, and lies 9 meV per atom below the end members in this structure, from which the mixing energy is taken.", "The mixing energy takes the end members on the cell's own k-points, and would be 1.3 meV per atom with them on their usual meshes. In our tests on small cells of metals, the k-points left errors of up to 4 meV per atom in the mixing energy.", "The structure is the supercell's average, in CaAuIn2's symmetry, and the atoms lie up to 0.11 Å from its sites. A learned potential took the relaxation's first steps, and DFT finished it."]}, "run_times": {"this_property": ["r²SCAN single point, 4 runs (8 atoms): from 7 s (192 k-points, light settings) to 17 s (192 k-points, spin-polarised, light settings) on 4 vCPUs (AMD EPYC), summing to 47 s.", "r²SCAN relaxation (8 atoms, 240 k-points, 4 steps): 9 s on 16 vCPUs (AMD EPYC).", "r²SCAN single point with band energies (8 atoms, 240 k-points, bands at 217 k-points): 10 s on 16 vCPUs (AMD EPYC).", "r²SCAN single point with density of states (8 atoms, 108 k-points, 864-point k-mesh for the density of states): 15 s on 4 vCPUs (AMD EPYC).", "r²SCAN+SOC single point with density of states (8 atoms, 108 k-points, 864-point k-mesh for the density of states): 27 s on 16 vCPUs (AMD EPYC).", "The learned potential PET-MAD, first guess at the structure, which DFT may not use (8 atoms): 12 s on 4 vCPUs (AMD EPYC).", "r²SCAN single point, 6 runs (8 atoms): from 8 s (75 k-points, spin-polarised) to 41 s (640 k-points) on 4 vCPUs, summing to 2.1 min.", "r²SCAN single point (64 atoms, 80 k-points): 4.4 min on 16 vCPUs (AMD EPYC).", "r²SCAN relaxation, 3 runs: from 11 s (8 atoms, 240 k-points, 5 steps) to 3.4 min (64 atoms, 36 k-points, 4 steps) on 16 vCPUs (AMD EPYC), summing to 3.8 min.", "r²SCAN single point with band energies (8 atoms, 240 k-points, bands at 244 k-points): 8 s on 16 vCPUs (AMD EPYC).", "The learned potential PET-MAD, relaxations of the shaken end members, with the choice of their supercell (64 atoms): 34 s on 4 vCPUs (Intel Xeon).", "icet and the learned potential PET-MAD, search for a special quasirandom structure, and its relaxation to start DFT from (64 atoms): 30 s on 4 vCPUs (Intel Xeon).", "Together these used 2.7 vCPU-hours.", "Of these, the runs added for a random alloy's supercell (methods run: r²SCAN, a learned potential) used 2.6 vCPU-hours.", "A calculation may also rest on runs that weren't added for it.", "Its runs, timed or not, include those on its pure end members."]}}